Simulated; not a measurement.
{"formula": "MgNb2Co2", "space_group": "P4/mbm", "property": "optical response and colour of a metal", "method": {"name": "r²SCAN", "program": "dft", "known_error": "In our tests on 21 metals, its reflectance near 633 nm missed the measured one by 4 percentage points in the median, but by 19 to 28 in copper, TiN and AuAl₂, and in an earlier test by 38 in VN."}, "notes": ["The spectrum is that of independent particles, without local fields or spin–orbit coupling. The free electrons' damping isn't calculated, but taken as 0.1 eV. The transitions between bands are smeared by 0.1 eV, and their lifetimes, which would smooth peaks and dips, are left out.", "A reflectance is a flat surface's at normal incidence, and the colour is that of its mirror reflection in daylight. They and ε are means over polarisations. The film is free-standing and has that mean ε, and the sunlight is AM1.5G. The sphere is far smaller than the wavelength, and a value for a range is a mean over photon energy.", "These are the figures of the magnetic order that is given, and can change much with that order. The plasma energy and colour can be far off if the moments are false.", "The lowest plasmon is taken as the first energy at which ε₁ rises through zero with an ε₂ under 2, or under 5 if that zero is sharp. The strongest peak of energy loss can lie far higher. Over 8 eV ε₁ often grazes zero, so the plasmon can be many eV wide, and another zero could have counted. Its energy hasn't been tested against measurement.", "The remaining notes are on the crystal's structure and ground state.", "r²SCAN puts the magnetic metals Cr, Fe and Co too low in energy beside many of their compounds, so one that has been made can seem unstable, most of all where that element is among its competing phases.", "r²SCAN can give a metal moments that are too large, or that the real one lacks, and can choose the wrong order."], "values": {"unscreened_plasma_energy_of_free_electrons_eV": 2.22, "least_unscreened_plasma_energy_over_polarisations_eV": 2.08, "polarisation_of_plasmon_and_onset": "along c", "lowest_plasmon_eV": 16.39, "interband_onset_eV": null, "reflectance_percent": {"450 nm": 57, "550 nm": 56, "633 nm": 55, "650 nm": 56}, "permittivity_at_633_nm": {"ε1": 8.2, "ε2": 28}, "interband_ε2": {"0.5 eV": 62, "0.75 eV": 41, "1 eV": 36, "1.25 eV": 34, "1.5 eV": 32, "2 eV": 28, "3 eV": 26, "5 eV": 8.8}, "colour_CIELAB": {"L*": 79, "a*": 0, "b*": -1, "C*": 1}, "sunlight_absorbed_by_an_opaque_piece_percent": 42, "daylight_through_a_10_nm_film_percent": 15, "width_of_hyperbolic_range_eV": 0.0, "absorption_of_a_small_sphere_in_water_um2_per_um3": {"400 to 700 nm": 9.0, "700 to 1350 nm": 3.5}, "mean_interband_ε2_from_800_to_2500_nm": 39}, "structure": {"cell": {"a": 7.107, "c": 3.007}, "sites": [["Mg", "2a", 0, 0, 0], ["Nb", "4h", 0.1657, 0.6657, 0.5], ["Co", "4g", 0.3708, 0.8708, 0]], "relaxed_in": "r²SCAN", "starting_structure": "a calculated one from the Alexandria database"}, "ground_state": {"method": "r²SCAN", "program": "dft", "energy_above_hull_meV_per_atom": 94, "magnetic_order": "antiferromagnetic"}, "notes_on_the_results": {"notes": ["The free electrons' plasma energy is 2.22 eV (2.1 across c and 2.5 along c). The plasmon is given for light polarised along c, where the crystal conducts best. That polarisation's ε₁ first rises through zero at 0.62 eV, but with an ε₂ of 45 that is too damped to count as a plasmon. The lowest zero that is sharp, or has little loss, is the plasmon at 16.39 eV.", "For light polarised along c, the ε₂ of the transitions between bands is already over 1 at 0.3 eV, the lowest energy that is looked at, so no onset is given. A clear window, in which it stays under 1 just above the plasmon, is looked for only where the plasmon lies under 5 eV.", "The absorption of a small sphere of it in water has no strong, clear peak between 0.5 and 5 eV, but rises to 52 μm² per μm³ by 5 eV. The sphere's plasmon needs ε₁ near −3.5 and a small ε₂.", "From 0.3 eV, the lowest energy that is looked at, to 0.62 eV, ε₁ is negative for one polarisation and positive for another, and that is the widest of several such stretches. But to count as hyperbolic it has to be larger in size than ε₂ in both, and no such range is 0.05 eV wide. Within that stretch it comes nearest at 0.52 eV, where ε is 13 + 61i across c and −9.2 + 65i along c."]}, "run_times": {"this_property": ["r²SCAN single point with independent-particle optics (10 atoms, 550 k-points, 275-point k-mesh for the optics, 158 bands, k·p interpolation between the k-points, spin-polarised): 62 s on 16 vCPUs (AMD EPYC)."]}}